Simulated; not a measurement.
{"formula": "Cu2CoF6", "space_group": "C2/m", "property": "band gap", "method": {"name": "HSE06, without phonons or spin–orbit coupling", "program": "dft", "known_error": "In our tests on 44 magnetic insulators of 3d metals, HSE06 missed the measured gap, mostly an edge of absorption, by 0.7 eV on average, and was usually too wide."}, "notes": ["Whether the gap is direct is judged in the zone of the magnetic cell, which is twice as large as the crystal's primitive cell and folds its bands.", "Excitations within a partly filled d shell can absorb light far below this gap.", "The remaining notes are on the crystal's structure and ground state.", "r²SCAN+U can choose the wrong magnetic order, or give one to a crystal that really has none."], "caution": "The crystal's structure or ground state is in some doubt; see the notes after the results.", "structure": {"cell": {"a": 10.532, "b": 3.695, "c": 6.597, "beta": 122.16}, "sites": [["Cu", "4i", 0.1801, 0, 0.6263], ["Co", "2a", 0, 0, 0], ["F", "4i", -0.0068, 0, 0.6953], ["F", "4i", 0.2982, 0, 0.3808], ["F", "4i", 0.3655, 0, 0.9228]], "relaxed_in": "r²SCAN+U (U = 2.3 eV on Co)", "starting_structure": "a calculated one from the Alexandria database"}, "values": {"band_gap_eV": 4.22, "gap_type": "direct", "least_direct_gap_eV": 4.22, "sizes_of_the_largest_moments_within_atomic_spheres_μB": {"Co": 2.63, "Cu": 0.81}}, "ground_state": {"method": "r²SCAN+U", "program": "dft", "energy_above_hull_meV_per_atom": 69, "band_gap_eV": 1.73, "magnetic_order": "antiferromagnetic"}, "notes_on_the_results": {"notes": ["The remaining notes are on the crystal's structure and ground state.", "In its magnetic order, a distortion shifts atoms by up to 0.02 Å, which is averaged out in the structure that is given."]}, "run_times": {"this_property": ["HSE06 single point with band energies (18 atoms, 48 k-points, bands at 7 k-points, spin-polarised): 1.9 min on 16 vCPUs (AMD EPYC)."]}}